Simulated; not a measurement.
{"formula": "Sc6TeSe3", "space_group": "P2_1/m", "property": "orbital make-up of the electronic states", "method": {"name": "r²SCAN, with Löwdin's projections of the states", "program": "our DFT code", "known_error": "In our tests on 61 crystals, our DFT code and VASP agreed within 0.05 eV on a centre and 1 point on a share nine times in ten, but another choice of orbitals often changes a share by 10 to 60% of itself, and typically moves a centre by 0.1 eV, or by 0.3 for an early metal's d and 0.7 for a metal's p."}, "notes": ["Our DFT code projects the states on free atoms' orbitals, made orthogonal by Löwdin's method, and our own script averages over energy, so counts and shares are approximate.", "A shell's centre is the mean energy of the middle 80% of its filled states, over all its element's atoms, and its marks are the means around their 10% and 90% points. Its count includes its share of the bonds, so a formally empty shell has one too.", "Energies are from the Fermi level, and states are counted down to −17 eV. A shell may have gaps between its marks, so its centre is a mean and needn't be a level. Weight in a distant band can pull a mark far out, and the centre too.", "Densities of states are of both spins, and are converged to about 5%, except beside narrow peaks and in dips. Those at the Fermi level are averaged over about 0.1 eV, so beside a steep edge they take in its tail.", "The rest of the states lies in shells that aren't named, such as most elements' outer s, or in no orbital, as between the atoms. Most metals' empty p shells aren't projected on, so their neighbours' counts and shares take in part of that weight.", "The d shell of Sc is wide enough to take in part of the neighbours' states, so its weight in the filled states and at the Fermi level can be too high.", "These states are calculated without spin–orbit coupling, which would split Se 4p and Te 5p.", "The remaining notes are on the crystal's structure and ground state.", "r²SCAN can give a metal moments that are too large, or that the real one lacks, and can choose the wrong order."], "caution": "The crystal's structure or ground state is in some doubt; see the notes after the results.", "values": {"filled_shells": {"Sc 3d": {"electrons_per_atom": 2.0, "centre_eV": -2.04, "lower_mark_eV": -7.0, "upper_mark_eV": -0.2}, "Te 5s": {"electrons_per_atom": 1.6, "centre_eV": -12.96, "lower_mark_eV": -13.3, "upper_mark_eV": -12.0}, "Te 5p": {"electrons_per_atom": 4.5, "centre_eV": -4.7, "lower_mark_eV": -6.2, "upper_mark_eV": -3.5}, "Se 4p": {"electrons_per_atom": 4.7, "centre_eV": -5.11, "lower_mark_eV": -6.3, "upper_mark_eV": -4.1}}, "states_at_the_fermi_level_per_eV_per_atom": 0.47, "mean_states_per_eV_per_atom_in_ranges_from_the_fermi_level": {"−1.5 to 0 eV": 0.66, "−0.3 to 0 eV": 0.59, "0 to 0.3 eV": 0.45, "0 to 1.5 eV": 0.87}, "shares_at_the_fermi_level_percent": {"Sc 3d": 85, "Se 4p": 3, "Te 5p": 1, "the rest": 11}, "states_at_the_fermi_level_per_eV_per_atom_of_its_element": {"Sc 3d": 0.67, "Te 5s": 0.006, "Te 5p": 0.039, "Se 4p": 0.04}}, "structure": {"cell": {"a": 11.432, "b": 3.799, "c": 11.263, "beta": 113.84}, "sites": [["Sc", "2e", 0.0361, 0.25, 0.3901], ["Sc", "2e", 0.1268, 0.25, 0.9498], ["Sc", "2e", 0.3919, 0.25, 0.5234], ["Sc", "2e", 0.5713, 0.25, 0.9125], ["Sc", "2e", 0.7197, 0.25, 0.2734], ["Sc", "2e", 0.7666, 0.25, 0.7533], ["Te", "2e", 0.4415, 0.25, 0.2873], ["Se", "2e", 0.0526, 0.25, 0.1541], ["Se", "2e", 0.3368, 0.25, 0.9076], ["Se", "2e", 0.7864, 0.25, 0.5279]], "relaxed_in": "r²SCAN", "starting_structure": "a calculated one from the Alexandria database"}, "ground_state": {"method": "r²SCAN", "program": "our DFT code", "energy_above_hull_meV_per_atom": 89, "magnetic_order": "ferromagnetic", "kind_of_order_is_decided_in_this_method": false}, "notes_on_the_results": {"notes": ["Within 1.5 eV of the Fermi level the density of states, per eV and atom and averaged over about 0.1 eV, is highest (1.31) at +1.35 eV. Within 1.5 eV of the Fermi level it is lowest (0.070) at the lower end of that range.", "The remaining notes are on the crystal's structure and ground state.", "The magnetic order is undecided, since the lowest states are too close to rank with confidence."]}, "run_times": {"this_property": ["Our DFT code, r²SCAN single point with density of states (20 atoms, 144 k-points, 833-point k-mesh for the density of states, spin-polarised): 8.4 min on 16 vCPUs (AMD EPYC)."]}}